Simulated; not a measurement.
{"formula": "Li2CdP4O12", "space_group": "Pnma", "property": "electric field gradients and quadrupole couplings", "method": {"name": "r²SCAN", "program": "dft", "known_error": "In our tests on 74 crystals, 83 quadrupole couplings of various elements lay typically 10% from the measured ones, and within 25% four times in five, though small ones can be far off."}, "notes": ["The gradients are for atoms at rest. Vzz is the tensor's principal value of largest size. A coupling is the size of eQVzz/h, for the isotope's tabulated quadrupole moment Q (Stone, IAEA, INDC(NDS)-0833, 2021). A site's number counts its element's sites in the structure's order.", "The remaining notes are on the crystal's structure and ground state.", "The gap in r²SCAN is typically 20 to 30% too narrow, by our tests."], "caution": "Some of these results are doubtful; see the notes after them.", "structure": {"cell": {"a": 9.513, "b": 9.435, "c": 10.126}, "sites": [["Li", "8d", 0.0026, 0.1063, 0.1722], ["Cd", "4c", 0.0126, 0.25, 0.8083], ["P", "4c", 0.2304, 0.25, 0.5143], ["P", "4c", 0.3063, 0.25, 0.1013], ["P", "8d", 0.2057, 0.5318, 0.3876], ["O", "4c", 0.1644, 0.25, 0.6459], ["O", "4c", 0.1513, 0.25, 0.1205], ["O", "4c", 0.3876, 0.25, 0.5049], ["O", "4c", 0.401, 0.25, 0.218], ["O", "8d", 0.1153, 0.5607, 0.27], ["O", "8d", 0.1382, 0.049, 0.8787], ["O", "8d", 0.1466, 0.6182, 0.5113], ["O", "8d", 0.1669, 0.125, 0.4277]], "relaxed_in": "r²SCAN", "starting_structure": "a measured one from the Crystallography Open Database"}, "values": {"sites": {"Li": {"Vzz_1e21_V_per_m2": -0.104, "asymmetry": 0.89, "Vzz_axis": "at 81° to its shortest bond (to O)", "isotope": "7Li", "quadrupole_coupling_size_MHz": 0.101, "highest_NQR_line_MHz": 0.057}, "Cd": {"Vzz_1e21_V_per_m2": 7.62, "asymmetry": 0.77}, "P1": {"Vzz_1e21_V_per_m2": -7.22, "asymmetry": 0.37}, "P2": {"Vzz_1e21_V_per_m2": -8.13, "asymmetry": 0.64}, "P3": {"Vzz_1e21_V_per_m2": -7.16, "asymmetry": 0.52}, "O1": {"Vzz_1e21_V_per_m2": 9.73, "asymmetry": 0.02, "isotope": "17O", "quadrupole_coupling_size_MHz": 6.02, "highest_NQR_line_MHz": 1.81}, "O2": {"Vzz_1e21_V_per_m2": 8.24, "asymmetry": 0.22, "isotope": "17O", "quadrupole_coupling_size_MHz": 5.1, "highest_NQR_line_MHz": 1.52}, "O3": {"Vzz_1e21_V_per_m2": 8.1, "asymmetry": 0.23, "isotope": "17O", "quadrupole_coupling_size_MHz": 5.01, "highest_NQR_line_MHz": 1.49}, "O4": {"Vzz_1e21_V_per_m2": 8.57, "asymmetry": 0.29, "isotope": "17O", "quadrupole_coupling_size_MHz": 5.31, "highest_NQR_line_MHz": 1.57}, "O5": {"Vzz_1e21_V_per_m2": 8.79, "asymmetry": 0.42, "isotope": "17O", "quadrupole_coupling_size_MHz": 5.44, "highest_NQR_line_MHz": 1.58}, "O6": {"Vzz_1e21_V_per_m2": 8.33, "asymmetry": 0.46, "isotope": "17O", "quadrupole_coupling_size_MHz": 5.16, "highest_NQR_line_MHz": 1.49}, "O7": {"Vzz_1e21_V_per_m2": 13.9, "asymmetry": 0.3, "isotope": "17O", "quadrupole_coupling_size_MHz": 8.63, "highest_NQR_line_MHz": 2.55}, "O8": {"Vzz_1e21_V_per_m2": 13.8, "asymmetry": 0.31, "isotope": "17O", "quadrupole_coupling_size_MHz": 8.55, "highest_NQR_line_MHz": 2.52}}}, "ground_state": {"method": "r²SCAN", "program": "dft", "energy_above_hull_meV_per_atom": 4, "magnetic_order": "none"}, "notes_on_the_results": {"notes": ["Where the asymmetry is near 1, Vzz's sign and axis say little."]}, "run_times": {"this_property": ["r²SCAN single point with electric field gradients (76 atoms, 54 k-points): 28 s on 16 vCPUs (AMD EPYC)."]}}